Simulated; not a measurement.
{"formula": "Pb6LaO7Cl", "space_group": "C2/m", "property": "effective masses", "method": {"name": "r²SCAN+rVV10 without spin–orbit coupling or phonons, as the bare bands' conductivity masses, averaged over each edge's carriers at 300 K", "program": "The DFT code and BoltzTraP2 26.3.1", "known_error": "We have no test on bands as narrow as its holes', whose masses depend strongly on the functional, and whose real carriers often hop as small polarons, while in our tests the electrons' masses of 12 semiconductors were 8% off HSE06's."}, "notes": ["The layers lie in the ab plane.", "A carrier's mass is the harmonic mean over directions.", "The distance to the next band is the least at one k-point, among the states within 0.1 eV of the edge.", "Spin–orbit coupling on its heavy atoms can change the masses markedly.", "Coordinates of k are in the reciprocal axes of the conventional cell.", "The remaining notes are on the crystal's structure and ground state.", "The gap in r²SCAN+rVV10 is typically 20 to 30% too narrow, by our tests."], "values": {"electron_mass_mₑ": 0.66, "electron_masses_by_direction_mₑ": {"at 12° from the normal to the ab plane": 1.5, "across that direction": 0.52}, "electron_mass_within_layers_mₑ": 0.53, "electron_density_of_states_mass_mₑ": 0.68, "effective_density_of_conduction_states_at_300_K_per_cm3": 1.4e+19, "conduction_bottom_at": "Γ", "distance_to_the_next_conduction_band_eV": 0.26, "hole_mass_mₑ": 3.1, "hole_masses_by_direction_mₑ": {"along b": 1.4, "at 8° from a": 6.0, "at 8° from the normal to the ab plane": 11}, "hole_mass_within_layers_mₑ": 2.3, "hole_density_of_states_mass_mₑ": 4.1, "effective_density_of_valence_states_at_300_K_per_cm3": 2e+20, "valence_top_at": "near k = (1.04, 0, −0.26)", "distance_to_the_next_valence_band_eV": 0.08}, "structure": {"cell": {"a": 18.389, "b": 8.098, "c": 9.378, "beta": 118.43}, "sites": [["Pb", "4i", 0.0487, 0, 0.8219], ["Pb", "4i", 0.2013, 0, 0.2811], ["Pb", "4i", 0.3443, 0, 0.78], ["Pb", "4i", 0.4426, 0, 0.2402], ["Pb", "8j", 0.1275, 0.236, 0.5466], ["La", "4e", 0.25, 0.25, 0], ["O", "4i", 0.1774, 0, 0.0314], ["O", "4i", 0.3326, 0, 0.0062], ["O", "4i", 0.3479, 0, 0.3746], ["O", "8j", 0.1048, 0.2206, 0.7538], ["O", "8j", 0.2427, 0.2821, 0.27], ["Cl", "4g", 0, 0.274, 0]], "relaxed_in": "r²SCAN+rVV10", "starting_structure": "a measured one from the Crystallography Open Database"}, "ground_state": {"method": "r²SCAN+rVV10", "program": "dft", "energy_above_hull_meV_per_atom": 3, "magnetic_order": "none"}, "run_times": {"this_property": ["r²SCAN+rVV10 single point with band energies, 6 runs (30 atoms, 16 k-points): from 8 s (bands at 1 k-point) to 80 s (bands at 320 k-points) on 16 vCPUs (AMD EPYC), summing to 5.3 min.", "BoltzTraP2, band interpolation and Boltzmann transport (30 atoms, 7 bands, 436 irreducible k-points): 5 s on 4 vCPUs (AMD EPYC).", "Together these used 85 vCPU-minutes."]}}